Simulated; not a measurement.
{"material": "amorphous Zr₈₇Sc₁₃ oxynitride with 49% N", "nominal_atomic_percent": {"N": 29.82, "O": 31.03, "Sc": 5.09, "Zr": 34.06}, "how_its_cells_were_made": "The learned potential PET-MAD-S 1.6 cooled 6 melts of about 97 atoms (starting temperature 3900 to 4300 K) at 85 to 270 K/ps, with its pressure corrected to DFT's, to 45% of their starting temperature, and then to 300 K in a few ps. VASP, in r²SCAN+rVV10 without spin, then relaxed each glass's atoms and volume at 0 K. Springs kept the hot anions from pairing. So fast a quench leaves more disorder than a real glass has, and the composition may really crystallise or unmix.", "remarks": ["Some of these results are doubtful; see the notes after them."], "cell": "Number 3 of 5. One cell's values scatter about the glass's.", "atoms_in_the_cell": {"N": 29, "O": 30, "Sc": 5, "Zr": 33}, "structure": {"method": "A learned potential's quench, last relaxed in r²SCAN+rVV10 by our DFT code.", "cubic_cell_side_angstrom": 10.923, "positions_angstrom": {"N": [[8.05, 5.36, 10.25], [5.41, 3.83, 10.43], [1.99, 6.65, 4.24], [5.52, 4.65, 4.58], [10.83, 9.7, 2.98], [1.17, 9.1, 8.25], [8.5, 8.0, 9.31], [0.93, 4.23, 1.91], [5.67, 2.38, 7.91], [0.05, 3.67, 7.39], [0.91, 1.0, 7.96], [9.63, 9.69, 6.78], [8.34, 10.75, 1.72], [0.34, 3.98, 4.78], [0.45, 1.34, 2.01], [9.65, 0.34, 10.03], [7.45, 7.47, 1.81], [7.99, 9.64, 4.27], [3.42, 3.24, 1.75], [3.17, 9.03, 10.42], [8.18, 4.65, 7.31], [5.38, 5.1, 7.4], [7.03, 10.63, 8.97], [3.75, 5.84, 2.33], [10.11, 6.73, 1.51], [5.55, 7.99, 8.99], [0.58, 1.03, 4.96], [0.13, 5.95, 9.54], [10.15, 6.96, 4.21]], "O": [[8.78, 1.79, 7.21], [5.46, 1.01, 10.65], [2.48, 8.97, 2.75], [10.32, 6.9, 6.87], [3.56, 0.52, 2.96], [9.16, 4.0, 1.87], [2.87, 1.1, 0.08], [6.42, 2.22, 2.01], [3.03, 2.98, 7.55], [6.9, 4.84, 2.3], [4.98, 8.26, 3.22], [8.29, 4.56, 4.62], [8.82, 2.13, 4.14], [0.15, 3.19, 10.23], [5.19, 6.68, 0.57], [6.17, 2.12, 5.34], [2.19, 5.79, 7.1], [1.87, 7.15, 1.0], [3.02, 6.11, 9.57], [3.02, 3.22, 4.93], [7.26, 6.94, 4.33], [2.15, 9.68, 5.25], [8.02, 2.55, 10.07], [0.41, 9.32, 10.7], [5.54, 9.55, 0.92], [7.75, 7.28, 6.82], [2.69, 3.62, 10.06], [3.77, 0.21, 8.69], [6.24, 10.12, 6.47], [4.44, 7.54, 6.12]], "Sc": [[10.38, 10.56, 1.01], [7.25, 3.79, 0.61], [1.49, 7.63, 10.02], [6.74, 4.0, 8.73], [9.95, 9.44, 8.97]], "Zr": [[0.63, 5.93, 5.61], [4.95, 9.93, 9.9], [10.17, 1.95, 8.85], [6.98, 8.86, 7.87], [4.15, 2.22, 9.28], [6.9, 3.19, 3.76], [3.93, 4.95, 0.32], [1.5, 4.64, 8.67], [9.22, 6.2, 8.45], [9.26, 0.05, 3.67], [4.69, 3.41, 6.2], [10.54, 2.98, 3.1], [0.64, 10.31, 6.6], [7.11, 7.14, 10.68], [3.31, 8.19, 4.6], [0.61, 7.69, 2.7], [1.6, 2.6, 0.73], [6.87, 0.92, 7.11], [1.64, 10.9, 3.46], [6.89, 9.22, 2.56], [3.69, 8.1, 1.31], [6.89, 5.65, 5.92], [4.47, 1.52, 1.56], [8.73, 6.1, 2.9], [4.19, 6.66, 7.89], [1.93, 10.52, 9.45], [9.32, 3.43, 6.11], [8.99, 8.19, 5.43], [10.39, 5.09, 0.47], [7.66, 0.68, 10.71], [2.56, 4.5, 3.27], [1.44, 2.53, 6.15], [5.63, 6.23, 2.97]]}}, "density": {"method": "The volume that VASP's r²SCAN+rVV10 gave after the learned potential's quench.", "known_error": "It was 4% from the measured density (root mean square) in 45 oxide glasses and dense films.", "g_per_cm3": 5.25}, "thermal_conductivity": {"method": "Calculated by the harmonic theory of Allen and Feldman, in r²SCAN+rVV10 without spin, by our plane-wave PAW DFT code. That relaxed the cell's atoms again at its volume, to 0.003 eV/Å, and found its force constants by perturbation theory, at 500 eV and Γ. They were interpolated to 4×4×4 wavevectors, with the long-ranged forces of the Born charges. A mode's diffusivity sums its couplings to the others by the heat flux, and we gave that sum's delta function a Gaussian's standard deviation of 1.2 meV, which is four spacings of the lower half of the modes. The modes have Bose–Einstein statistics, and the structure is frozen at every temperature. Anharmonicity, the long free paths of sound waves, any electrons' heat and a film's interfaces are left out.", "known_error": "It usually reads low, and it failed its check on films. For about 55 bulk oxide glasses at room temperature, it gave a median 0.8 of the measured value, and 0.65 to 1.1 for eight in ten. About a quarter of those were measured as diffusivities, which we multiplied by our own heat capacities. For 19 oxide and nitride films the median was 0.8 too, but that range was 0.5 to 1.6, and it predicted the changes between one laboratory's films no better than assuming none. In–Zn and In–Ga–Zn oxides read 0.45 to 0.75, and no oxide of Hf or Zr could be checked. Other temperatures are nearly unchecked, and the cold values can be much lower still, as Si₃N₄'s was at 100 K.", "at_300_k_w_per_m_k": 0.982, "along_x_y_and_z_at_300_k_w_per_m_k": [0.983, 0.928, 1.03], "by_temperature_w_per_m_k": {"100 K": 0.487, "150 K": 0.682, "200 K": 0.819, "250 K": 0.915, "300 K": 0.982, "400 K": 1.06, "500 K": 1.11, "600 K": 1.14}}, "dielectric_response": {"method": "Perturbation theory in r²SCAN+rVV10 by our DFT code, on a shifted 2×2×2 mesh, with the ions' part from the harmonic modes at Γ. One soft mode can dominate that part in a cell.", "known_error": "These weren't themselves checked against measurements. In 356 oxide cells both constants were a median 2% above those of a method in VASP, whose static constant erred by about 25% against measured oxides. That one was 1.6 to 1.8 times too high for five of nine films with much La or Zr, and only 0.4 to 0.6 of the four highest measured constants, those of Nb₂O₅, SrTa₂O₆, LaLuO₃ and a bismuth borate.", "electronic_dielectric_constant": 6.2, "static_dielectric_constant": 26.1, "mean_born_charges_e": {"N": -3.36, "O": -2.77, "Sc": 3.76, "Zr": 4.9}}, "notes_on_the_results": {"remarks": ["3 of the 6 melts showed Bragg peaks at first, and ended amorphous only when cooled again, faster.", "1 of the 6 melts ended with crystallites or stacked layers, and is left out."]}, "run_times": ["r²SCAN+rVV10 relaxation, perturbation theory with a field and Allen–Feldman sums in our DFT code (97 atoms): 561 s on 16 vCPUs (AMD EPYC)."]}